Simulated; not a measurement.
{"formula": "Ba2Ag2Zn15", "space_group": "R-3m", "property": "optical response and colour of a metal", "method": {"name": "r²SCAN", "program": "dft", "known_error": "In our tests on 21 metals, its reflectance near 633 nm missed the measured one by 4 percentage points in the median, but by 19 to 28 in copper, TiN and AuAl₂, and in an earlier test by 38 in VN."}, "notes": ["The spectrum is that of independent particles, without local fields or spin–orbit coupling. The free electrons' damping isn't calculated, but taken as 0.1 eV. The transitions between bands are smeared by 0.1 eV, and their lifetimes, which would smooth peaks and dips, are left out.", "A reflectance is a flat surface's at normal incidence, and the colour is that of its mirror reflection in daylight. They and ε are means over polarisations. The film is free-standing and has that mean ε, and the sunlight is AM1.5G. The sphere is far smaller than the wavelength, and a value for a range is a mean over photon energy.", "The lowest plasmon is taken as the first energy at which ε₁ rises through zero with an ε₂ under 2, or under 5 if that zero is sharp. The strongest peak of energy loss can lie far higher. Over 8 eV ε₁ often grazes zero, so the plasmon can be many eV wide, and another zero could have counted. Its energy hasn't been tested against measurement."], "structure": {"cell": {"a": 9.333, "c": 13.443}, "sites": [["Ba", "6c", 0, 0, 0.3448], ["Ag", "6c", 0, 0, 0.1051], ["Zn", "9d", 0.5, 0, 0.5], ["Zn", "18f", 0.2837, 0, 0], ["Zn", "18h", 0.165, 0.835, 0.1747]], "relaxed_in": "r²SCAN", "starting_structure": "a calculated one from the Alexandria database"}, "values": {"unscreened_plasma_energy_of_free_electrons_eV": 4.29, "least_unscreened_plasma_energy_over_polarisations_eV": 3.82, "polarisation_of_plasmon_and_onset": "along c", "lowest_plasmon_eV": 10.66, "interband_onset_eV": null, "reflectance_percent": {"450 nm": 71, "550 nm": 70, "633 nm": 69, "650 nm": 69}, "permittivity_at_633_nm": {"ε1": -14, "ε2": 26}, "interband_ε2": {"0.5 eV": 116, "0.75 eV": 78, "1 eV": 54, "1.25 eV": 43, "1.5 eV": 33, "2 eV": 25, "3 eV": 10, "5 eV": 3.8}, "plasmonic_quality_−ε1/ε2_at_633_nm": 0.54, "colour_CIELAB": {"L*": 87, "a*": 0, "b*": -1, "C*": 1}, "sunlight_absorbed_by_an_opaque_piece_percent": 27, "daylight_through_a_10_nm_film_percent": 17, "width_of_hyperbolic_range_eV": 0.0, "absorption_of_a_small_sphere_in_water_um2_per_um3": {"400 to 700 nm": 12, "700 to 1350 nm": 3.2}, "mean_interband_ε2_from_800_to_2500_nm": 60}, "ground_state": {"method": "r²SCAN", "program": "dft", "energy_above_hull_meV_per_atom": 72, "magnetic_order": "none"}, "notes_on_the_results": {"notes": ["The free electrons' plasma energy is 4.29 eV (3.8 across c and 5.1 along c). The plasmon is given for light polarised along c, where the crystal conducts best. With the transitions between bands, the lowest plasmon lies at 10.66 eV, where that polarisation's ε₁ rises through zero and ε₂, with the free electrons' part, is 1.1.", "For light polarised along c, the ε₂ of the transitions between bands is already over 1 at 0.3 eV, the lowest energy that is looked at, so no onset is given. A clear window, in which it stays under 1 just above the plasmon, is looked for only where the plasmon lies under 5 eV.", "The absorption of a small sphere of it in water has no strong, clear peak between 0.5 and 5 eV, but rises to 137 μm² per μm³ by 5 eV. The sphere's plasmon needs ε₁ near −3.5 and a small ε₂."]}, "run_times": {"this_property": ["r²SCAN single point with independent-particle optics (19 atoms, 6×6×6 k-mesh, 230 bands, k·p interpolation between the k-points): 2.0 min on 16 vCPUs (Intel Xeon)."]}}